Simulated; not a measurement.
{"formula": "Ga7AlSb8", "space_group": "F-43m", "property": "Pockels effect", "method": {"name": "r²SCAN perturbation theory for χ⁽²⁾, the Raman tensors and the Born charges, and r²SCAN+rVV10 finite displacements for the vibrations at Γ, in a clamped cell at 0 K and at low optical frequency", "program": "The DFT code, with our own scripts for combining those by Veithen, Gonze and Ghosez's formula", "known_error": "The error of these figures isn't known, since our tests against measurement counted no such run."}, "notes": ["A direction in square brackets is a lattice vector's.", "If spin–orbit coupling, which this response leaves out, makes the real gap narrower than r²SCAN's is without it, the electrons' response is probably larger, and if it closes or inverts the gap these values don't hold.", "The remaining notes are on the crystal's structure and ground state.", "Without spin–orbit coupling, a narrow gap in r²SCAN+rVV10 of a compound of Sb, Te, Hg or Tl can be too wide as well as too narrow.", "With spin–orbit coupling a gap in r²SCAN+rVV10 is usually too narrow, so it needn't be nearer the real one than the gap without."], "caution": "Some of these results are doubtful; see the notes after them.", "structure": {"cell": {"a": 12.222}, "sites": [["Ga", "4a", 0, 0, 0], ["Ga", "24g", 0.0002, 0.25, 0.25], ["Al", "4b", 0.5, 0.5, 0.5], ["Sb", "16e", 0.3746, 0.3746, 0.3746], ["Sb", "16e", 0.875, 0.875, 0.875]], "relaxed_in": "r²SCAN+rVV10", "starting_structure": "an ordered model of a disordered alloy, made by putting other elements into a structure from the Materials Project or the Crystallography Open Database and relaxing it with the learned potential PET-OMat"}, "values": {"largest_r_pm_per_V": null, "largest_n3r_pm_per_V": null, "largest_n3r_over_the_permittivity_along_the_field_pm_per_V": null}, "ground_state": {"method": "r²SCAN+rVV10", "program": "dft", "energy_above_hull_meV_per_atom": 1, "magnetic_order": "none"}, "notes_on_the_results": {"notes": ["This run failed a check, so its figures are only in these notes, as calculated, and aren't given as values. In r²SCAN+rVV10 the least direct gap is only 0.58 eV, under our limit of 0.7 eV, below which a response of third order depends strongly on the gap, and may not be converged.", "The electrons' response keeps r²SCAN's own gap, which is about 0.6 eV on its k-mesh, though a mesh can miss the band edges. The cell is clamped, as above its acoustic resonances, so the part that a piezoelectric strain adds is left out.", "r in pm/V, with its electrons' and its ions' parts in brackets, and x, y and z along a, b and c: r₄₁ = +4.54 (+5.64, −1.10), and symmetry gives the rest.", "The largest coefficient for any polarisation of the light and direction of the field is 5.24 pm/V, for light polarised along [111] and a field along [111]. The clamped permittivity along that field is 15.6.", "Of that coefficient, taken as positive, the electrons give +6.51 pm/V and the ions −1.27. The ions' largest part comes from the vibration at 224 cm⁻¹ (−1.16 pm/V, with its kinetic energy 64% on Ga and 36% on Sb).", "The electrons' refractive index n at low frequency is 3.799. A field E changes the refractive index n by −n³rE/2.", "The product n³r reaches 288 pm/V, for about the same light and field as r.", "The ratio of n³r to the clamped permittivity along the field reaches 18.5 pm/V, for about the same light and field as r."]}, "run_times": {"this_property": ["r²SCAN DFPT Raman tensors and χ⁽²⁾ with their ground state (16 atoms, 3×3×3 k-mesh, 5×5×5 k-mesh for the density and further k-points of its own for the field's response): 9.6 min on 16 vCPUs (AMD EPYC).", "r²SCAN+rVV10 finite-difference Γ-point phonons with their ground state (16 atoms, 5×5×5 k-mesh): 2.2 min on 16 vCPUs (AMD EPYC).", "r²SCAN DFPT permittivity and Born charges with their ground state (16 atoms, 5×5×5 k-mesh, further k-points of its own for the field's response): 93 s on 16 vCPUs (AMD EPYC).", "Together these used 3.5 vCPU-hours."]}}